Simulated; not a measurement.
{"material": "P-3m1 Co₂AlSi₂(0001) on P6₃/mmc V₂AlC(0001)", "family": "joints between two conductors", "design": {"substrate": "V2AlC", "film": "Co2AlSi2", "fit": 1}, "method": "One abrupt interface between two stoichiometric slabs in vacuum, at 0 K, with the film strained to the substrate. Indices are on the axes of each space group's standard setting. Each crystal was relaxed beforehand in r²SCAN+rVV10 in VASP. The learned potential PET-MAD ranked its faces and endings, and with D3 chose the arrangement, and but for magnetic metals and some other magnets set the film's thinning and inner displacements and each slab's far face, which DFT holds as they are. r²SCAN+rVV10 in our DFT code (PAW, 480 eV, dipole correction) relaxed up to 6 Å on each side of the interface, and the same atoms of each slab alone, for up to three pairs of endings. The values are those of the pair with the highest work of separation less the cost of its two cuts, which is the potential's less what the bare slabs gain in DFT.", "check_against_measurements": {"summary": "The works were compared with published values for 30 pairs. The 6 pairs of solid elements, whose values rest on estimated surface energies, were 0.27 J/m² off (root mean square), but the 24 of a metal on a carbide, nitride or boride, mostly measured as liquid drops and then raised by 28% (the median by which the solid metals' calculated surface energies exceed their liquids' measured surface tensions), were 1.3 J/m² too high on average, and their differences hardly beat predicting none (1.15 against 1.26 J/m²). The work functions of 41 faces, nearly all of elements, were 0.31 eV off, and 0.11 eV too low on average. Works between other compounds, and the distance, are unchecked. About a fifth of the library was added after this comparison: most of its magnets, ordered alloys and semimetals, every crystal of over 24 atoms, and those with Pr, Nd or a noble gas.", "properties": {"work of separation": {"bar": "missed, with an error in a change of 1.18 J/m², against a bar of 0.45 and 1.44 for predicting no change", "least_change_taken_as_resolved": "1.45 J/m²"}, "contact potential": {"bar": "missed, with an error in a change of 0.41 eV, against a bar of 0.30 and 0.82 for predicting no change", "least_change_taken_as_resolved": "0.45 eV"}}}, "warnings": ["Nothing tests how far the two crystals would react in time, or whether this interface could be grown. Other faces, endings or oxygen contents can give very different values."], "substrate": {"formula": "V2AlC", "space_group": "P6_3/mmc", "lattice_lengths_A": [2.88, 2.88, 13.097], "face": "(0001)", "cells_in_the_ending": 1, "outer_planes_before_relaxing": "V, C at 1.1 Å, V at 2.3 Å", "on_the_relaxed_bare_face": "each element's outermost atom lies at a depth of 0.0 Å for V, 1.0 Å for C and 4.4 Å for Al", "bare_work_function_eV": 4.9}, "film": {"formula": "Co2AlSi2", "space_group": "P-3m1", "lattice_lengths_A": [3.884, 3.884, 4.58], "face": "(0001)", "cells_in_the_ending": 1, "outer_planes_before_relaxing": "Si, Co at 0.9 Å, Al at 1.6 Å, Co at 2.3 Å", "on_the_relaxed_bare_face": "each element's outermost atom lies at a depth of 0.0 Å for Si, 0.8 Å for Co and 1.5 Å for Al", "note": "The lattice lengths are the unstrained crystal's, and the bare levels the strained film's.", "bare_work_function_eV": 5.01}, "fit": "4 cells of Co₂AlSi₂(0001) on 7 of V₂AlC(0001), with [1-210] along [5-4-10], in 50.3 Å² and 116 atoms; the film is strained by −1.9% and −1.9% in the plane and +1.2% along its normal", "values": {"work_of_separation_J_per_m2": 4.49, "shortest_distance_across_A": 2.32, "contact_potential_eV": 0.11}, "standard_errors": {}, "definitions": {"work_of_separation_J_per_m2": "The energy to part the interface into two relaxed slabs, with the film still strained.", "shortest_distance_across_A": "The shortest distance between an atom of the substrate and one of the film.", "contact_potential_eV": "The film's work function less the substrate's, on the bare faces that join."}, "search": ["the learned potential PET-MAD, with D3's dispersion, relaxed 32 placings of 2 pairs of endings, and has a work of separation of 5.16 J/m² for this one", "V₂AlC ends, before relaxing and in one cell of its face, in V, C at 1.1 Å, V at 2.3 Å", "Co₂AlSi₂ ends, before relaxing and in one cell of its face, in Si, Co at 0.9 Å, Al at 1.6 Å, Co at 2.3 Å"], "other_endings": [], "bonding": "shortest distance across 2.32 Å (Si–V, the film's atom first); contacts within 1.17 times their covalent radii and 0.7 Å of both atoms' shortest: Si–V 23.9 per nm² at 2.32–2.77 Å, Co–V 13.9 per nm² at 2.80–2.89 Å", "structure": {"cell_A": [[-1.44, 7.482, 0.0], [-5.759, -4.988, 0.0], [0.0, 0.0, 38.4]], "symbols": "Al V C V Al V C V Al V C V Al V C V Al V C V Al V C V Al V C V Al V C V Al V C V Al V C V Al V C V Al V C V Al V C V Al V C V Si Co Al Co Si Si Co Al Co Si Si Co Al Co Si Si Co Al Co Si Si Co Al Co Si Si Co Al Co Si Si Co Al Co Si Si Co Al Co Si Si Co Al Co Si Si Co Al Co Si Si Co Al Co Si Si Co Al Co Si", "substrate_atoms": 56, "positions_from_the_learned_potential_A": [[-4.32, -0.83, 6.6], [-2.88, -1.66, 8.8], [-4.32, -2.49, 9.93], [-4.32, -0.83, 11.06], [-2.88, -1.66, 13.21], [-4.32, -0.86, 15.37], [-4.32, -2.49, 16.51], [-2.88, -1.64, 17.67], [-5.76, 1.67, 6.6], [-4.32, 0.83, 8.8], [-5.76, 0.0, 9.93], [-5.76, 1.67, 11.06], [-4.32, 0.83, 13.21], [-5.8, 1.66, 15.38], [-5.76, -0.0, 16.52], [-4.27, 0.8, 17.49], [-2.88, 1.67, 6.6], [-1.44, 0.83, 8.8], [-2.88, 0.0, 9.93], [-2.88, 1.67, 11.06], [-1.44, 0.83, 13.21], [-2.88, 1.66, 15.32], [-2.84, -0.02, 16.44], [-1.44, 0.88, 17.5], [-4.32, 4.16, 6.6], [-2.88, 3.33, 8.8], [-4.32, 2.5, 9.93], [-4.32, 4.16, 11.06], [-2.88, 3.33, 13.21], [-4.34, 4.17, 15.37], [-4.35, 2.47, 16.44], [-2.92, 3.3, 17.5], [-5.76, -3.32, 6.6], [-5.76, 3.33, 8.8], [-5.76, -4.98, 9.93], [-5.76, -3.32, 11.06], [-5.76, 3.33, 13.21], [-5.74, -3.32, 15.37], [-7.2, 2.49, 16.52], [-5.73, 3.32, 17.67], [-1.44, 4.16, 6.6], [-5.76, -1.66, 8.8], [-1.44, 2.5, 9.93], [-1.44, 4.16, 11.06], [-5.76, -1.66, 13.21], [-1.42, 4.19, 15.38], [-1.44, 2.53, 16.44], [-5.78, -1.68, 17.67], [-1.44, -0.83, 6.6], [-1.44, 5.82, 8.8], [-2.88, 4.99, 9.93], [-1.44, -0.83, 11.06], [-1.44, 5.82, 13.21], [-1.42, -0.87, 15.38], [-2.88, 4.99, 16.52], [-1.44, 5.82, 17.72], [-0.72, 2.08, 31.8], [-4.32, -2.49, 31.05], [-6.48, 2.91, 30.35], [-0.72, 2.08, 29.48], [-4.32, -2.49, 28.67], [-0.72, 2.08, 27.24], [-4.32, -2.5, 26.4], [-6.47, 2.91, 25.64], [-0.72, 2.08, 24.88], [-4.32, -2.49, 24.04], [-0.75, 2.07, 22.61], [-4.32, -2.49, 21.8], [-6.45, 2.94, 21.08], [-0.7, 2.0, 20.05], [-4.31, -2.49, 19.53], [-4.32, 3.33, 31.8], [-2.16, 3.74, 31.05], [-2.88, 1.66, 30.35], [-4.32, 3.33, 29.48], [-2.16, 3.74, 28.67], [-4.32, 3.32, 27.24], [-2.16, 3.74, 26.4], [-2.88, 1.66, 25.64], [-4.32, 3.32, 24.88], [-2.16, 3.72, 24.04], [-4.29, 3.3, 22.61], [-2.18, 3.7, 21.78], [-2.88, 1.66, 20.89], [-4.26, 3.38, 20.07], [-1.97, 3.91, 19.52], [-1.44, 5.82, 31.8], [-5.04, 1.25, 31.05], [-5.76, -0.83, 30.35], [-1.44, 5.82, 29.48], [-5.04, 1.25, 28.67], [-1.44, 5.82, 27.24], [-5.04, 1.25, 26.4], [-5.75, -0.83, 25.64], [-1.44, 5.82, 24.88], [-5.02, 1.25, 24.04], [-1.43, 5.82, 22.7], [-4.99, 1.25, 21.78], [-5.74, -0.87, 21.08], [-1.44, 5.82, 20.51], [-5.27, 1.33, 19.51], [-3.6, -0.42, 31.8], [-1.44, 0.0, 31.05], [-3.6, 5.4, 30.35], [-3.6, -0.41, 29.48], [-1.44, 0.0, 28.67], [-3.6, -0.42, 27.24], [-1.44, -0.0, 26.4], [-3.59, 5.4, 25.64], [-3.6, -0.42, 24.88], [-1.45, 0.01, 24.04], [-3.59, -0.38, 22.61], [-1.46, 0.04, 21.78], [-3.64, 5.41, 21.09], [-3.67, -0.4, 20.06], [-1.39, -0.25, 19.51]], "relaxed_positions_A": [[-4.32, -0.83, 6.6], [-2.88, -1.66, 8.8], [-4.32, -2.49, 9.93], [-4.32, -0.83, 11.06], [-2.88, -1.66, 13.21], [-4.33, -0.84, 15.37], [-4.32, -2.49, 16.5], [-2.89, -1.63, 17.66], [-5.76, 1.67, 6.6], [-4.32, 0.83, 8.8], [-5.76, 0.0, 9.93], [-5.76, 1.67, 11.06], [-4.32, 0.83, 13.21], [-5.79, 1.66, 15.38], [-5.75, 0.0, 16.53], [-4.26, 0.8, 17.51], [-2.88, 1.67, 6.6], [-1.44, 0.83, 8.8], [-2.88, 0.0, 9.93], [-2.88, 1.67, 11.06], [-1.44, 0.83, 13.21], [-2.88, 1.66, 15.32], [-2.84, -0.02, 16.44], [-1.44, 0.9, 17.51], [-4.32, 4.16, 6.6], [-2.88, 3.33, 8.8], [-4.32, 2.5, 9.93], [-4.32, 4.16, 11.06], [-2.88, 3.33, 13.21], [-4.33, 4.17, 15.37], [-4.36, 2.47, 16.44], [-2.93, 3.29, 17.51], [-5.76, -3.32, 6.6], [-5.76, 3.33, 8.8], [-5.76, -4.98, 9.93], [-5.76, -3.32, 11.06], [-5.76, 3.33, 13.21], [-5.74, -3.33, 15.37], [-7.2, 2.5, 16.53], [-5.73, 3.32, 17.66], [-1.44, 4.16, 6.6], [-5.76, -1.66, 8.8], [-1.44, 2.5, 9.93], [-1.44, 4.16, 11.06], [-5.76, -1.66, 13.21], [-1.42, 4.19, 15.38], [-1.44, 2.54, 16.44], [-5.78, -1.69, 17.66], [-1.44, -0.83, 6.6], [-1.44, 5.82, 8.8], [-2.88, 4.99, 9.93], [-1.44, -0.83, 11.06], [-1.44, 5.82, 13.21], [-1.42, -0.86, 15.38], [-2.88, 4.99, 16.53], [-1.44, 5.82, 17.7], [-0.72, 2.08, 31.85], [-4.32, -2.49, 31.1], [-6.48, 2.91, 30.39], [-0.72, 2.08, 29.52], [-4.32, -2.49, 28.72], [-0.72, 2.08, 27.29], [-4.32, -2.49, 26.45], [-6.48, 2.91, 25.68], [-0.72, 2.08, 24.92], [-4.32, -2.49, 24.07], [-0.76, 2.07, 22.65], [-4.32, -2.49, 21.82], [-6.46, 2.94, 21.11], [-0.69, 2.02, 20.06], [-4.32, -2.49, 19.53], [-4.32, 3.33, 31.85], [-2.16, 3.75, 31.1], [-2.88, 1.67, 30.39], [-4.32, 3.33, 29.52], [-2.16, 3.74, 28.72], [-4.32, 3.33, 27.29], [-2.16, 3.74, 26.45], [-2.88, 1.66, 25.68], [-4.32, 3.33, 24.92], [-2.16, 3.72, 24.07], [-4.29, 3.29, 22.65], [-2.19, 3.69, 21.8], [-2.88, 1.66, 20.85], [-4.28, 3.38, 20.06], [-1.96, 3.91, 19.52], [-1.44, 5.82, 31.85], [-5.04, 1.25, 31.1], [-5.76, -0.83, 30.39], [-1.44, 5.82, 29.52], [-5.04, 1.25, 28.72], [-1.44, 5.82, 27.29], [-5.04, 1.25, 26.45], [-5.76, -0.83, 25.68], [-1.44, 5.82, 24.92], [-5.01, 1.26, 24.07], [-1.44, 5.82, 22.72], [-4.98, 1.25, 21.8], [-5.74, -0.86, 21.11], [-1.44, 5.82, 20.51], [-5.28, 1.33, 19.52], [-3.6, -0.41, 31.85], [-1.44, 0.0, 31.1], [-3.6, 5.41, 30.39], [-3.6, -0.41, 29.52], [-1.44, 0.0, 28.72], [-3.6, -0.41, 27.29], [-1.44, 0.0, 26.45], [-3.6, 5.41, 25.68], [-3.6, -0.41, 24.92], [-1.45, 0.02, 24.07], [-3.58, -0.38, 22.65], [-1.47, 0.05, 21.8], [-3.64, 5.41, 21.1], [-3.67, -0.41, 20.06], [-1.39, -0.25, 19.52]], "largest_force_eV_per_A": 0.011}, "run_times": ["structure search with the learned potential PET-MAD and D3 (116 atoms): 217 s on 16 vCPUs (AMD EPYC).", "r²SCAN+rVV10 relaxation of a slab in our DFT code, 3 runs (56 to 116 atoms): 30 to 384 s each on 16 vCPUs (AMD EPYC, Intel Xeon).", "r²SCAN+rVV10 single point of a slab in our DFT code, 3 runs (56 to 116 atoms): 20 to 322 s each on 16 vCPUs (AMD EPYC, Intel Xeon)."]}